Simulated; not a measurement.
{"step": "AlClF* → AlCl* + F*", "face": "Al₃Ti(110)", "about": "Part of a network of reactions for the thermal atomic layer deposition of Al3Ti on itself. The slab was cut from the crystal at rev-vdW-DF2's lattice (a = 3.833, c = 8.610 Å), and is 8.1 Å thick, with its lowest 57% of atoms held and Al outermost. In rev-vdW-DF2 it had the lowest surface energy of 23 endings of 9 low-index faces that aren't polar, each in its smallest cell, at chemical potentials midway between those of the film's equilibria with its two neighbouring solids. In rev-vdW-DF2's tests of this slab with Cl, CO and an adatom, a finer k-mesh than the energies' moved an energy of adsorption by up to 0.03 eV (1.9%), a wider cell (where the site was the same) by 0.007 eV (0.5%), and more held layers by 0.07 eV (4.5%), where the percentages are of those energies' mean size.", "method": "Plane-wave PAW DFT in our DFT code. rev-vdW-DF2 made the structures and vibrations, from starts that learned potentials proposed, and r²SCAN+rVV10, optB88-vdW and RPBE are single points on those structures. optB88-vdW is close kin to rev-vdW-DF2, so their agreement shows little, and RPBE has no dispersion, so it binds large fragments too weakly. A star marks what is adsorbed. Each fragment is alone in its cell on a clean face, where a film that grows is crowded and rough. Energies are electronic, with no zero-point energy unless they say so. The slab is Al66Ti18, with its lowest 48 atoms held, in a cell of 1.40 nm² by 25 Å, with a dipole correction. Its k-mesh is 2×2 shifted for structures and 3×3 shifted for energies, which are extrapolated from a Gaussian smearing of 0.2 eV. Each energy had a search for lower electronic states. rev-vdW-DF2's also tested for a magnet, and the other methods have spin only where it found one. Wavenumbers are with the slab held still, so by the reduced mass the stretch of a bond to one of its atoms is too low, by up to about half where that atom is much the lighter. Reactants and products are each at their lowest found, and apart, from runs that aren't among those timed here. Atoms count as bonded within 1.22 times the sum of their covalent radii plus 0.1 Å, and hollows of different stacking aren't told apart.", "search": "The learned potential PET-MAD began 18 scans and 40 guesses with the bonds half made, and refined the lowest, which it also tried at 24 other places. Another learned potential climbed from 32 copies of the lowest tops. DFT tried 2 of the lowest paths, and a lower one may exist. Moves between sites and conformers are taken to be faster than the step. One calculator jumped between all these structures, which is the likely cause of any warning on its trajectory's energy.", "known_errors": ["Against 15 barriers of small molecules on Ru, Rh, Ir and NiAl, derived from measurements (three are those of functionals that match molecular beams, one of them RPBE), the mean absolute error was 0.41 eV (46% of the mean size) in rev-vdW-DF2, 0.50 (55%) in r²SCAN+rVV10, 0.35 (39%) in optB88-vdW and 0.16 (18%) in RPBE. On average rev-vdW-DF2 put the 7 from the gas 0.56 eV (77%) too low, the 5 splittings on the surface 0.29 eV (31%) too low and the 3 recombinations 0.28 eV (22%) too high. In rev-vdW-DF2, 29 differences between them of over 0.2 eV (0.87 on average) were 58% off, and 86% had the right sign. So rev-vdW-DF2 missed our pass mark (0.2 eV and 25%, with differences under 50% off and 85% right in sign). RPBE met it. Trends between faces are barely tested. No measured case had a halogen, a precursor or a large ligand, or was on Mo or a silicide.", "In all 26 whole reactions that were checked against tabulated enthalpies (of metal halides, carbonyls and RuO₄), all four methods put the way from the gaseous precursor to the film too far uphill, by a mean 1.6 to 1.9 eV a molecule (47% to 57% of the mean size). Their spread doesn't show this error, and how it's shared among the steps is unknown.", "A random 162 steps were searched again on PET-MAD alone, about three times as hard and from another seed. In rev-vdW-DF2 its top was over 0.1 eV lower (about 14% of a typical barrier) in 24, and that much higher in 11. Only 10 of the lower ones were converged saddles that lead to the products, and those were at most 0.5 eV lower.", "As a test of the program alone, VASP made r²SCAN+rVV10 single points on the same structures for 1099 steps of smaller fragments without spin. Its barriers differed from our DFT code's by a mean 0.004 eV (0.6% of their mean size), and by at most 0.03."], "outcome": "The top is a saddle that was converged on DFT's forces, with a negative curvature along its mode. DFT relaxations from its two sides gave the structures before and after it. Those could stop at 0.05 eV/Å, so either may be a shelf and no true minimum.", "top_above_the_reactants_eV": {"rev-vdW-DF2": 0.57, "r²SCAN+rVV10": 0.67, "optB88-vdW": 0.58, "RPBE": 0.56, "range": "0.11 eV, 18% of their mean size (0.10 eV without RPBE)"}, "reaction_energy_eV": {"rev-vdW-DF2": 0.49, "r²SCAN+rVV10": 0.54, "optB88-vdW": 0.51, "RPBE": 0.46, "range": "0.08 eV, 16% of their mean size (0.05 eV without RPBE)", "signs": "agree"}, "rates": {"about": "By transition-state theory, at kT/h over the highest in free energy of the top and the two sides, with no tunnelling, diffusion or count of equivalent paths. Where two fragments meet, a constant is per site, and is to be multiplied by both coverages. The adsorbate's atoms vibrate harmonically on a rigid slab, with imaginary modes and those under 50 cm⁻¹ raised to that, which understates the entropy of what is loosely bound.", "°C": [200, 300, 400], "forward": {"rev-vdW-DF2_zero_point_change_to_the_top_eV": -0.02, "rev-vdW-DF2_prefactor_over_the_top_at_300_°C_per_s": "7.7e+12", "log10_rate_constant_per_s": {"rev-vdW-DF2": [7.0, 8.1, 8.8], "r²SCAN+rVV10": [6.0, 7.2, 8.1], "optB88-vdW": [6.9, 8.0, 8.8], "RPBE": [7.2, 8.2, 8.9], "range": [1.2, 1.0, 0.8], "range_without_RPBE": [1.0, 0.9, 0.7]}}, "backward": {"rev-vdW-DF2_zero_point_change_to_the_top_eV": -0.01, "rev-vdW-DF2_prefactor_over_the_top_at_300_°C_per_s": "3.5e+12", "log10_rate_constant_per_s": {"rev-vdW-DF2": [11.8, 11.9, 12.0], "r²SCAN+rVV10": [11.2, 11.4, 11.6], "optB88-vdW": [11.8, 12.0, 12.1], "RPBE": [11.6, 11.8, 11.9], "range": [0.6, 0.6, 0.5], "range_without_RPBE": [0.6, 0.6, 0.5]}}}, "in_rev-vdW-DF2": {"apart": {"AlClF*": "Al to 4 Al and 1 Ti; F to 1 Al", "AlCl*": "Al to 4 Al and 1 Ti", "F*": "F to 2 Al"}, "along_the_path": {"before": {"eV_against_the_top_on_the_structures_mesh": -0.56, "parting_Al1–F3_Å": 1.85, "bonded": "Al to 4 Al and 1 Ti; F to 1 Al"}, "top": {"eV_against_the_top_on_the_structures_mesh": 0.0, "parting_Al1–F3_Å": 2.62, "bonded": "Al to 4 Al and 1 Ti; F to 2 Al"}, "after": {"eV_against_the_top_on_the_structures_mesh": -0.05, "parting_Al1–F3_Å": 2.83, "bonded": "Al to 4 Al and 1 Ti; F to 2 Al"}}, "at_the_top": {"bonds_to_the_slab_Å": {"Al1–Ti(s)": [2.52], "Al1–Al(s)": [2.85, 2.87, 2.93, 3.02], "F3–Al(s)": [1.81, 2.31]}, "own_bonds_Å": {"Al1–Cl2": 2.12}, "bader_charge_e": -1.12, "bader_charges_e": {"Al1": 0.65, "Cl2": -0.8, "F3": -0.96}, "work_function_eV": {"clean": 4.3, "with_it": 4.68}, "d_band_centre_of_the_bonded_atoms_when_clean_eV": 1.23, "largest_move_of_a_slab_atom_Å": 0.17, "wavenumbers_cm-1": "98i 27 59 111 129 163 184 416 532", "structure_Å": "Al1 0.00 0.00 1.25; Cl2 -0.19 0.25 3.35; F3 0.47 -2.56 1.53; Ti(s) 0.13 -0.05 -1.27; Al(s) -1.25 -2.27 0.01; Al(s) 1.52 2.16 -0.03; Al(s) 1.55 -2.32 0.10; Al(s) -1.27 2.19 -0.04"}}, "run_times": ["a search for a fragment's poses with the learned potential PET-MAD (87 atoms): 439 s on 16 vCPUs (AMD EPYC).", "a search for a step's saddles with the learned potential PET-MAD (87 atoms): 535 s on 16 vCPUs (AMD EPYC).", "rev-vdW-DF2 search for a saddle and its ends in our DFT code, with the learned potential PET-MAD choosing the steps (87 atoms): 476 s on 16 vCPUs (AMD EPYC).", "rev-vdW-DF2 relaxation of a slab in our DFT code (84 atoms): 22 s on 16 vCPUs (AMD EPYC).", "rev-vdW-DF2 single point on a slab in our DFT code, with a search for lower electronic states, 3 runs (84 to 87 atoms): 16 to 380 s each on 16 vCPUs (AMD EPYC, Intel Xeon).", "r²SCAN+rVV10 single point on a slab in our DFT code, with a search for lower electronic states, 2 runs (84 to 87 atoms): 87 to 103 s each on 16 vCPUs (AMD EPYC).", "optB88-vdW single point on a slab in our DFT code, with a search for lower electronic states, 2 runs (84 to 87 atoms): 23 to 44 s each on 16 vCPUs (AMD EPYC, Intel Xeon).", "RPBE single point on a slab in our DFT code, with a search for lower electronic states, 2 runs (84 to 87 atoms): 21 to 23 s each on 16 vCPUs (AMD EPYC).", "searches for saddles and their ends with a learned potential, and not DFT (87 atoms): 19 s on one shared H100.", "rev-vdW-DF2 force constants of an adsorbate by finite differences in our DFT code (87 atoms): 174 s on 16 vCPUs (AMD EPYC)."]}